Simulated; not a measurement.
{"formula": "FeOCl", "space_group": "Pmmn", "property": "a structure, formation energy and energy above competing phases from up to four learned potentials", "method": {"name": "a look by learned potentials, starting from the crystal as relaxed in r²SCAN+U+rVV10 (U = 2.5 eV on Fe)", "program": "UPET 0.3.1; MACE 0.3.16; ASE 3.30", "run_in": "the learned potential PET-OMATPES", "as_run": ["Learned potentials relaxed the crystal again, with its symmetry kept, so the structure and all values here come from their relaxations and not from DFT's. They give no moments and no gap. This is PET-OMATPES's structure."], "in_general": "Up to four learned potentials, and not DFT, relax the crystal, its elements and its likeliest competing phases: PET-MAD 1.6 and PET-OMATPES, which learned r²SCAN, and PET-OMat and MACE-MPA-0, which learned PBE. The first that suits it gives the values. None has dispersion or tells magnetic orders apart. For nine in ten dense, nonmagnetic crystals, volume was within 1% of r²SCAN's, and energy above competing phases within 25 meV per atom. ASE relaxes each structure, and our own scripts compare their energies. A gas is taken as a solid, with a fixed correction to r²SCAN's gas in the potentials that learned that functional."}, "notes": ["potential | learned from | space group | volume (Å³ per atom) | formation energy (eV per atom) | height above the lowest mixture (meV per atom)", "Fixed settings of the potentials' relaxations of a crystal and its competing phases, unless a run says otherwise: BFGS moves the atoms and the cell together, in steps of up to 0.15 Å, until the forces are under 0.003 eV/Å or ten energies in a row lie within 0.04 meV per atom. It stops after 300 steps, or fewer in a cell of over 20 atoms, and has then settled only if its energy moved by under 2 meV per atom in the last fifth of those steps."], "caution": "Some of these results are doubtful; see the notes after them.", "structure": {"origin_choice": 2, "cell": {"a": 3.297, "b": 3.779, "c": 7.9}, "sites": [["Fe", "2a", 0.25, 0.25, 0.1155], ["O", "2b", 0.25, 0.75, 0.048], ["Cl", "2b", 0.25, 0.75, 0.668]], "relaxed_in": "r²SCAN+U+rVV10 (U = 2.5 eV on Fe)", "starting_structure": "a measured one from the Crystallography Open Database"}, "values": {"volume_in_a_learned_potential_at_its_own_relaxed_structure_in_Å³_per_atom": 16.96, "formation_energy_in_a_learned_potential_at_its_own_relaxed_structures_in_eV_per_atom": -1.327, "energy_above_competing_phases_in_a_learned_potential_at_its_own_relaxed_structures_in_meV_per_atom": -30}, "notes_on_the_results": {"notes": ["Learned potentials relaxed the crystal again, with its symmetry kept, so the structure and all values here come from their relaxations and not from DFT's. They give no moments and no gap. This is PET-OMATPES's structure.", "Relaxed FeOCl: space group Pmmn, 6 atoms in the primitive cell, 16.96 Å³ per atom, 3.50 g/cm³", "{\"group\": \"Pmmn\", \"origin\": 2, \"cell\": {\"a\": 3.273, \"b\": 3.829, \"c\": 8.117}, \"sites\": [[\"Fe\", \"2a\", 0.25, 0.25, 0.1113], [\"O\", \"2b\", 0.25, 0.75, 0.0456], [\"Cl\", \"2b\", 0.25, 0.75, 0.6778]]}", "Neighbours: Fe has 4 O (2 at 1.99 and 2 at 2.07 Å) and 2 Cl at 2.37 Å [FeO₄Cl₂ octahedron, angles 81 to 104°]. O has 4 Fe (2 at 1.99 and 2 at 2.07 Å). Cl has 2 Fe at 2.37 Å (87° apart). The shortest Fe–Fe distance is 3.10 Å.", "The strongest bonds, judged by their lengths, form layers, and the shortest contact between those is Cl–Cl at 3.83 Å.", "PET-OMATPES | r²SCAN | Pmmn | 16.96 | −1.327 | −30", "PET-OMat | PBE | Pmmn | 18.15 | not given | not given", "MACE-MPA-0 | PBE | Pmmn | 19.06 | not given | not given", "Each potential's energies are on its own scale. It relaxed the elements too, and the listed phases that were likeliest to compete: 6 compounds of other formulas. In PET-OMATPES the energy above these competing phases is −30 meV per atom, which is the height above the mixture.", "PET-MAD is left out, since it learned from calculations without spin. PET-OMat and MACE-MPA-0 learned the oxides and fluorides of Fe with a Hubbard U and the metal without, so those energies can't be compared. Given the above, the following numbers count as no result, and can be far off. PET-MAD gave a volume of 14.65 Å³ per atom, a formation energy of −1.301 eV per atom and a height of 78 meV per atom above the lowest mixture. PET-OMat gave a formation energy of −0.272 eV per atom and a height of 232 meV per atom above the lowest mixture. MACE-MPA-0 gave a formation energy of −0.221 eV per atom and a height of 203 meV per atom above the lowest mixture.", "In PET-OMATPES and PET-MAD, the lowest mixture is 56% Fe₂O₃ (from the Materials Project, space group R-3c) and 44% FeCl₃ (structure by analogy, space group P3_112), by atoms. In PET-OMat, it is 56% Fe₂O₃ (from the Materials Project, space group R-3c) and 44% FeCl₃ (from the Materials Project, space group P312), by atoms. In MACE-MPA-0, it is 56% Fe₂O₃ (from the Materials Project, space group R-3c) and 44% FeCl₃ (from the Materials Project, space group Cm, relaxed from P1), by atoms.", "PET-OMATPES learned plain r²SCAN, with no Hubbard U and no fitted references, so its energies aren't on the scale of a ground state in r²SCAN+U+rVV10. This crystal's bonds form no network in three dimensions. If its parts are held together only weakly, the volume can be far off, since the energy then changes little with the gaps between them and no potential has dispersion.", "Relaxing the crystal took 20 steps in PET-OMATPES (from PET-OMat's result), 20 steps in PET-OMat and 20 steps in MACE-MPA-0."], "on_the_method": {"caveats": ["PET-OMATPES learned plain r²SCAN, with no Hubbard U and no fitted references, so its energies aren't on the scale of a ground state in r²SCAN+U+rVV10. This crystal's bonds form no network in three dimensions. If its parts are held together only weakly, the volume can be far off, since the energy then changes little with the gaps between them and no potential has dispersion."]}}, "run_times": {"this_calculation": ["The learned potentials MACE-MPA-0, PET-MAD, PET-OMat and PET-OMATPES, relaxation in each, 12 runs: from 21 s (1 atom) to 48 s (8 atoms) on 4 vCPUs (AMD EPYC), summing to 6.7 min."]}}